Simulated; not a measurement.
{"formula": "La5GaTe8", "space_group": "I-4", "property": "piezoelectric response", "method": {"name": "r²SCAN+rVV10, from the Berry phases and stresses of strained cells, the Born charges and the vibrations at Γ, at 0 K, with the response to a field in r²SCAN", "program": "dft", "known_error": "In our tests of r²SCAN on three crystals like wurtzite, d₃₃ was 2 to 20% from the measured one, and a soft crystal's coefficients, or those whose electrons' and atoms' parts largely cancel, can be much further off."}, "notes": ["The coefficients are the independent ones of one domain, in Voigt's notation, with x along a and y in the plane of a and b. e is for a held strain, and d for a free crystal. Both change sign in the inverted crystal.", "The values leave out spin–orbit coupling.", "The remaining notes are on the crystal's structure and ground state.", "Without spin–orbit coupling, a narrow gap in r²SCAN+rVV10 of a compound of Sb, Te, Hg or Tl can be too wide as well as too narrow."], "values": {"largest_longitudinal_e_C_per_m2": 0.62, "largest_longitudinal_d_pC_per_N": 14.2, "largest_shear_d_pC_per_N": 27.4, "size_of_hydrostatic_d_pC_per_N": 0.0, "largest_longitudinal_g_mV_m_per_N": 48.2, "largest_thickness_coupling_k2_percent": 1.6, "largest_shear_thickness_coupling_k2_percent": 5.4, "largest_clamped_film_e31f_C_per_m2": 0.75, "largest_harvesting_figure_GPa": 2.0, "e_C_per_m2": {"e14": -0.35, "e15": -0.42, "e31": -0.29, "e36": -0.43}, "d_pC_per_N": {"d14": -17.4, "d15": -21.2, "d31": -3.5, "d36": -20.4}, "elastic_constants_GPa": {"C11": 97.4, "C12": 24.2, "C13": 27.4, "C33": 101, "C44": 19.9, "C66": 20.7, "C16": 1.9}}, "structure": {"cell": {"a": 9.654, "c": 9.678}, "sites": [["La", "2a", 0, 0, 0], ["La", "8g", 0.128, 0.2475, 0.6217], ["Ga", "2c", 0, 0.5, 0.25], ["Te", "8g", 0.0749, 0.1751, 0.2967], ["Te", "8g", 0.0757, 0.3232, 0.9432]], "relaxed_in": "r²SCAN+rVV10", "starting_structure": "a guess, made by putting other elements into another crystal's structure, and relaxing or resizing it with learned potentials"}, "ground_state": {"method": "r²SCAN+rVV10", "program": "dft", "energy_above_hull_meV_per_atom": 31, "magnetic_order": "none"}, "notes_on_the_results": {"notes": ["The longitudinal e is largest in size along (x, y, z) = (−0.31, 0.76, 0.58), at +0.62 C/m². Of that, +0.13 comes from the electrons with the atoms held, and +0.49 from the atoms' shifts, to which the vibration at 50 cm⁻¹ (69% Ga, 21% Te and 10% La, by kinetic energy) gives +0.30.", "A plate's most nearly longitudinal thickness vibration has a coupling k² of up to 1.6%, with the plate's normal along (x, y, z) = (0.73, 0.35, 0.58). Along it, the static permittivity with the cell held is 32.0, and the stiffness against stretching is 81 GPa. A shear thickness vibration's k² is up to 5.4%, with the normal along (x, y, z) = (−0.34, 0.94, 0.00). Its motion is along (x, y, z) = (0.00, 0.00, 1.00), with an e of 0.55 C/m² in size and a stiffness at zero field of 19.9 GPa. The static permittivity along that normal is 29.5.", "In a film that its substrate holds in the plane, the transverse coefficient e₃₁,f, which is the charge on its faces for a stretch in the plane, is up to 0.75 C/m² in size, with the film's normal along (x, y, z) = (0.71, 0.56, 0.44). With that normal, e₃₁,f is +0.75 C/m² for a stretch along (x, y, z) = (−0.64, 0.25, 0.73), against +0.18 for one across that. Of the +0.75, +0.15 comes from the electrons with the atoms held, and +0.60 from the atoms' shifts, to which the vibration at 50 cm⁻¹ (69% Ga, 21% Te and 10% La, by kinetic energy) gives +0.50. The harvesting figure e₃₁,f²/ε is up to 2.0 GPa, with the normal along (x, y, z) = (0.71, 0.57, 0.42), where the film's relative permittivity is 31.4.", "In size, the largest longitudinal d is 14.2 pC/N, along (x, y, z) = (0.75, 0.33, 0.58). The largest voltage coefficient g of a plate with electrodes on its faces, which is d over the free crystal's permittivity, both along its normal, is 48.2 mV m/N, along (x, y, z) = (0.76, 0.34, 0.55). The largest shear coefficient of any cut is 27.4 pC/N in size, with the field along (x, y, z) = (0.43, 0.90, 0.00), and the shear in the plane normal to the field. The crystal isn't polar, so an equal pressure on all sides gives no polarisation."]}, "run_times": {"this_property": ["r²SCAN+rVV10 finite-difference Γ-point phonons with their ground state (14 atoms, 4×4×4 k-mesh): 2.9 min on 16 vCPUs (AMD EPYC).", "r²SCAN DFPT permittivity and Born charges with their ground state (14 atoms, 4×4×4 k-mesh, further k-points of its own for the field's response): 56 s on 16 vCPUs (AMD EPYC).", "r²SCAN+rVV10 single point with Berry-phase polarisation (14 atoms, 4×4×4 k-mesh): 30 s on 4 vCPUs (AMD EPYC).", "r²SCAN+rVV10 single point with Berry-phase polarisation, 4 runs (14 atoms, 4×4×4 k-mesh): 12 to 23 s each on 16 vCPUs, summing to 67 s.", "Together these used 81 vCPU-minutes."]}}